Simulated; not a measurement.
{"formula": "Sr2TiO3F2", "space_group": "P4/nmm", "property": "point defect", "of": {"defect": "Nb on Ti's site"}, "method": {"name": "HSE06 supercell at one k-point, with the atoms held where r²SCAN left them after a search in PBEsol, and corrected for its size", "program": "VASP 6.6.1, with our DFT code for the band gap and the permittivities, and pydefect 0.10.1 for the correction"}, "notes": ["Charges from +1 to −1 were calculated, in a supercell of 128 atoms whose images lie 10.7 Å apart. There, at one mean-value k-point, away from Γ, VASP relaxed ten defect structures with PBEsol, and then, with r²SCAN, the best at each charge that the defect held. A relaxation stops, often at its first step in the second functional, once it is predicted to gain under 4 meV more in the first or 8 meV in the second, and that gain is counted. One that runs out of steps may have up to 50 meV left. The size correction (after Kumagai and Oba) uses a static permittivity of 10 to 22 by axis.", "Only the nearest neighbours are listed, so longer bonds may be left out.", "In such a compound of Ti, HSE06's gap may be too wide as well as too narrow, and the levels' depths err with it.", "The remaining notes are on the crystal's structure and ground state.", "The gap in r²SCAN is typically 20 to 30% too narrow, by our tests."], "caution": "Some of these results are doubtful; see the notes after them.", "values": {"host_band_gap_eV": 3.96, "stable_charges": [1, 0], "further_charges_may_be_stable": true, "transition_levels": [{"charges": "+1/0", "above_valence_band_eV": null, "below_conduction_band_eV": null}]}, "structure": {"origin_choice": 2, "cell": {"a": 3.778, "c": 15.694}, "sites": [["Sr", "2c", 0.25, 0.25, 0.0967], ["Sr", "2c", 0.25, 0.25, 0.3966], ["Ti", "2c", 0.25, 0.25, 0.7372], ["O", "2c", 0.25, 0.25, 0.8484], ["O", "4f", 0.75, 0.25, 0.2948], ["F", "2a", 0.75, 0.25, 0], ["F", "2c", 0.25, 0.25, 0.5566]], "relaxed_in": "r²SCAN", "starting_structure": "a calculated one from the Materials Cloud three-dimensional crystals database, as copied in the data set Massive Atomic Diversity"}, "ground_state": {"method": "r²SCAN", "program": "our DFT code", "energy_above_hull_meV_per_atom": 75, "magnetic_order": "none"}, "notes_on_the_results": {"notes": ["VASP then ran HSE06 on three of the defect's structures and on the perfect cell, with the atoms held. Those are the states that were stable in r²SCAN or might become so, with any other spin that lay lowest in PBEsol but that neither of the two could hold, and the hybrid hasn't tested any other charge. The valence-band top is the perfect cell's highest level, moved by r²SCAN's step from its k-point to the true top, and the gap of 4.0 eV is HSE06's by our DFT code.", "As the Fermi level rises through the gap, the defect's charge goes from +1 to 0. (+1/0) isn't settled: at a charge of 0, the study in r²SCAN, with self-interaction taken out, traps its electron, and the hybrid binds it less than that study does, and by under 0.6 eV if at all, on a structure from that study. It isn't known whether the defect can turn negative.", "Counting from the valence-band top, the study from r²SCAN's energies, in the same gap, has (+1/0) at 3.23 eV. That study's energy at a charge of 0 isn't plain r²SCAN's, whose self-interaction tends to spread a carrier. The trapped electron's energy is taken from its orbital, as calculated in the same structure without that carrier. Not all of that study's levels are settled.", "At a charge of +1, it has 5 O at 1.83 to 1.97 Å, where Ti had 5 O at 1.75 to 1.95 Å.", "With self-interaction taken out, the study in r²SCAN traps an electron 0.73 eV from the conduction-band bottom, at a charge of 0. Methods can differ by half an eV or more on such a carrier, even on one structure.", "Where Nb has a partly filled d or f shell, its levels are less sure, since its structures and spins come from semilocal functionals, and a hybrid too can misplace such a shell. At a charge of −1 the extra electrons spread widely from each of the search's usual starting structures that settled in PBEsol, whose conduction band lies too low. So four distorted starting structures were relaxed again at a k-point where that band lies 0.53 eV higher. None gave a settled structure with those electrons localised in the gap. A DX centre isn't ruled out.", "These further numbers aren't settled. A state at a charge of 0 isn't counted, since a carrier is bound less than in r²SCAN with its self-interaction taken out. If it is counted, then by HSE06's own states, at +1 and 0, (+1/0) lies 0.37 eV below the conduction-band bottom.", "No starting structure put a second electron into the first one's distortion, so a state with two may lie lower than any here, which would deepen its level or add one."], "on_the_method": {"known_error": "Twenty donors' levels were 0.13 eV from measured ones on average, but the eight deeper than 0.1 eV were 0.3 off and the worst 1.2."}}, "run_times": {"this_property": ["Our DFT code, r²SCAN single point (16 atoms, 36 k-points): 7 s on 4 vCPUs (AMD EPYC).", "Our DFT code, HSE06 single point with band energies (16 atoms, 36 k-points, bands at 2 k-points): 45 s on 16 vCPUs (AMD EPYC).", "Our DFT code, r²SCAN single point with band energies (16 atoms, 98 k-points, bands at 4 k-points): 12 s on 4 vCPUs (AMD EPYC).", "Our DFT code, r²SCAN DFPT Γ-point phonons, permittivity and Born charges with their ground state (16 atoms, 36 k-points, further k-points of its own for the field's response): 26 s on 16 vCPUs (AMD EPYC).", "pydefect, finite-size charge corrections, 17 runs: 2 to 6 s each on 4 vCPUs, summing to 57 s.", "Its runs, timed or not, include those on the perfect crystal, and the semilocal search for the defect's structures."]}}